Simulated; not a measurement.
{"property": "binding energies and charge levels of a defect pair", "host": "β-Ga₂O₃", "formula": "Ga2O3", "space_group": "C2/m", "defect": "C on a site of O next to C on a site of O", "symbol": "C_O–C_O", "method": "The defects' values and the gaps are calculated by DFT, and not measured. The main ones are the hybrid HSE06's, with PBE0's and r²SCAN's beside them where those were obtained. The program is the DFT code, a plane-wave PAW code, at 420 eV, with one mean-value k-point in each supercell. In every functional the cell is held at r²SCAN's lattice, and the host's sites and the distances between them are r²SCAN's. At each charge r²SCAN relaxed many starts in the small cell (sites, bonds made or broken, spins and random moves), and the best of those in the main cell. HSE06 then relaxed the best few at the charges that might be stable, with further starts where a carrier might settle on one atom. PBE0, whose gap is wider, relaxed HSE06's lowest states again. Charged cells have Kumagai and Oba's correction (Phys. Rev. B 89, 195205), by our own code, with the static permittivity. Band edges are the perfect crystal's in the same functional, a hybrid's from a coarse mesh plus r²SCAN's change to a fine one, and they aren't shifted to the measured gap. As a check of the size, r²SCAN's lowest structures were relaxed again in the large cell. There is no spin–orbit coupling, dispersion term or vibrational energy. Each run's spin is collinear and fixed. Open shells with no net spin were tried only on dangling bonds in a covalent crystal, or where some moments had turned over by themselves. Holes on separate anions were mostly tried only with parallel spins, so their net spin is undecided.", "known_error": "Against 60 measured levels of pairs, most of them in Si and none a deep one in an oxide, this method's HSE06 missed by 0.09 eV on average and by at most 0.42, so close levels or spins may be in the wrong order, and 14 of the 60 came out metastable or at or beyond a band's edge. Against 18 measured binding energies HSE06 missed by 0.21 eV on average and by at most 0.74, nearly always binding too strongly. Other functionals' values weren't checked against measurements. Levels in wide-gap oxides and nitrides are probably less sure, since they move with the share of exact exchange. The large cell moved about 95% of r²SCAN's levels and bindings by 0.09 eV or less, though it tends to move a layered host's further. Searching 61 defects again, with three times the random moves, found a lower state in HSE06 for 5 of them, by 0.2 to 0.5 eV, and at 7 of 183 stable charges.", "definitions": "The two parts are nearest neighbours of their kinds of site, and an interstitial lies beside its partner or on an atom beside it. A binding energy is the separate parts' energy less the pair's, so it's positive where they attract. At a fixed charge the parts share it in the cheapest way that their counted states allow, which may leave a hole (h⁺) or an electron (e⁻) to the crystal. At a given Fermi level each has its own stable charge, and electrons come and go at that level. A neutral defect is the lowest of its neutral state and its charged ones with their carriers given to the crystal, at the band's edge or self-trapped. Each charge has the lowest sites, shape and spin that were found for it, so a level may join states on unlike sites. Levels are thermodynamic. Stable charges, structures and unlabelled values are HSE06's. A level at or just beyond an edge is of a localised state, and may lie inside the real gap, above all where HSE06's is too narrow. Another functional's values are for the same charges, from its own valence band, and may lie outside its own gap. They're left out where no such state was obtained in it, or its lowest isn't counted. A state isn't counted if a carrier has over 30% of its weight spread on the far half of the atoms, so shallow, hydrogen-like levels are missing, and such a donor or acceptor shows as charged across the gap. Nor is one in which the host breaks down at an extreme charge, by joining its anions with more holes than the parts bring or by further atoms leaving their sites, though most that have a milder charge's shape do count, as do most pairs with v_O at +2. Such states weren't searched in full. A state's energy is its cell's less the perfect cell's, with its electrons exchanged at the valence band's top and no reservoir for its atoms. Its nearest atoms are in Å from its middle. An atom's moment is the spin in its share of the cell, which can be a neighbour's dangling bond's. A small v is a vacancy.", "notes_with_values_in_HSE06_unless_they_name_another_method": ["Some of these results are doubtful; see the notes after them."], "band_gap_eV": {"HSE06": 4.18, "PBE0": 4.9, "r2SCAN": 3.03}, "binding_energies": {"at_fixed_charge": [{"reaction": "C_O(+2) + C_O(+4) → C_O–C_O(+6)", "doubt": "Undecided, since in HSE06 it would move by +1.2 eV with the rearranged states that aren't counted.", "binding_eV": {"HSE06": -1.23, "PBE0": -1.23}}, {"reaction": "C_O(0) + C_O(+4) → C_O–C_O(+4)", "doubt": "Undecided, since in HSE06 it would move by +0.3 eV with the rearranged states that aren't counted.", "binding_eV": {"HSE06": 2.07, "PBE0": 2.07, "r2SCAN": 2.31, "r2SCAN_in_the_large_cell": 2.13}}, {"reaction": "C_O(0) + C_O(+2) → C_O–C_O(+2)", "binding_eV": {"HSE06": 3.41, "PBE0": 3.41, "r2SCAN": 3.61, "r2SCAN_in_the_large_cell": 3.58}}, {"reaction": "C_O(0) + C_O(+1) → C_O–C_O(+1)", "binding_eV": {"HSE06": 3.22, "PBE0": 3.22, "r2SCAN": 3.32, "r2SCAN_in_the_large_cell": 3.29}}, {"reaction": "C_O(-1) + C_O(0) → C_O–C_O(-1)", "binding_eV": {"HSE06": 2.96, "PBE0": 2.95, "r2SCAN": 2.9, "r2SCAN_in_the_large_cell": 2.89}}, {"reaction": "C_O(-1) + C_O(-1) → C_O–C_O(-2)", "binding_eV": {"HSE06": 3.16, "PBE0": 3.15, "r2SCAN": 2.81, "r2SCAN_in_the_large_cell": 2.8}}], "by_fermi_level_in_HSE06": [{"fermi_level": "the host's own trapped hole's", "reaction": "C_O(+5) + C_O(+5) + 4 e⁻ → C_O–C_O(+6)", "doubt": "Undecided, since in HSE06 it would move by -3.5 eV with the rearranged states that aren't counted.", "binding_eV": {"HSE06": -5.97}}, {"fermi_level": "mid-gap", "reaction": "C_O(+4) + C_O(+4) + 6 e⁻ → C_O–C_O(+2)", "binding_eV": {"HSE06": 2.12}}, {"fermi_level": "the conduction band's bottom", "reaction": "C_O(-2) + C_O(-2) → C_O–C_O(-2) + 2 e⁻", "binding_eV": {"HSE06": 2.72}}], "between_neutral_defects_in_HSE06": {"binding_eV": {"HSE06": 2.14}, "with_their_carriers_in_the_crystal": []}}, "stable_charges_in_HSE06": [6, 4, 2, 1, -1, -2], "charge_transition_levels": [{"transition": "(+6/+4)", "above_valence_band_eV": {"HSE06": 0.62, "PBE0": 1.01}, "below_conduction_band_in_HSE06_eV": 3.56}, {"transition": "(+4/+2)", "above_valence_band_eV": {"HSE06": 1.65, "PBE0": 2.04, "r2SCAN": 0.66, "r2SCAN_in_the_large_cell": 0.59}, "below_conduction_band_in_HSE06_eV": 2.53}, {"transition": "(+2/+1)", "above_valence_band_eV": {"HSE06": 2.84, "PBE0": 3.23, "r2SCAN": 1.92, "r2SCAN_in_the_large_cell": 1.93}, "below_conduction_band_in_HSE06_eV": 1.34}, {"transition": "(+1/-1)", "above_valence_band_eV": {"HSE06": 2.92, "PBE0": 3.31, "r2SCAN": 2.07, "r2SCAN_in_the_large_cell": 2.07}, "below_conduction_band_in_HSE06_eV": 1.26}, {"transition": "(-1/-2)", "above_valence_band_eV": {"HSE06": 3.49, "PBE0": 3.87, "r2SCAN": 2.69, "r2SCAN_in_the_large_cell": 2.72}, "below_conduction_band_in_HSE06_eV": 0.69}], "levels_of_metastable_charges_between": [{"transition": "(+6/+5)", "above_valence_band_eV": {"HSE06": 0.88}, "below_conduction_band_in_HSE06_eV": 3.3}, {"transition": "(+5/+4)", "above_valence_band_eV": {"HSE06": 0.36, "r2SCAN": -0.48}, "below_conduction_band_in_HSE06_eV": 3.82}, {"transition": "(+4/+3)", "above_valence_band_eV": {"HSE06": 2.19, "r2SCAN": 1.18}, "below_conduction_band_in_HSE06_eV": 2.0}, {"transition": "(+3/+2)", "above_valence_band_eV": {"HSE06": 1.12, "r2SCAN": 0.14}, "below_conduction_band_in_HSE06_eV": 3.07}, {"transition": "(+1/0)", "above_valence_band_eV": {"HSE06": 2.98, "r2SCAN": 2.08}, "below_conduction_band_in_HSE06_eV": 1.2}, {"transition": "(0/-1)", "above_valence_band_eV": {"HSE06": 2.86, "r2SCAN": 2.05}, "below_conduction_band_in_HSE06_eV": 1.32}], "parts_alone": {"C_O": {"stable_charges_in_HSE06": [5, 4, 0, -1, -2], "charge_transition_levels": [{"transition": "(+5/+4)", "above_valence_band_eV": {"HSE06": 0.52, "PBE0": 0.91, "r2SCAN": -0.32, "r2SCAN_in_the_large_cell": -0.35}, "below_conduction_band_in_HSE06_eV": 3.66}, {"transition": "(+4/0)", "above_valence_band_eV": {"HSE06": 2.3, "PBE0": 2.68, "r2SCAN": 1.34, "r2SCAN_in_the_large_cell": 1.34}, "below_conduction_band_in_HSE06_eV": 1.89}, {"transition": "(0/-1)", "above_valence_band_eV": {"HSE06": 3.69, "PBE0": 4.07, "r2SCAN": 2.6, "r2SCAN_in_the_large_cell": 2.63}, "below_conduction_band_in_HSE06_eV": 0.49}, {"transition": "(-1/-2)", "above_valence_band_eV": {"HSE06": 3.96, "PBE0": 4.36, "r2SCAN": 3.24, "r2SCAN_in_the_large_cell": 3.24}, "below_conduction_band_in_HSE06_eV": 0.22}], "levels_of_metastable_charges_between": [{"transition": "(+4/+3)", "above_valence_band_eV": {"HSE06": 2.46, "PBE0": 2.84, "r2SCAN": 1.39, "r2SCAN_in_the_large_cell": 1.42}, "below_conduction_band_in_HSE06_eV": 1.73}, {"transition": "(+3/+2)", "above_valence_band_eV": {"HSE06": 2.19, "PBE0": 2.58, "r2SCAN": 1.23, "r2SCAN_in_the_large_cell": 1.21}, "below_conduction_band_in_HSE06_eV": 1.99}, {"transition": "(+2/+1)", "above_valence_band_eV": {"HSE06": 2.64, "PBE0": 3.03, "r2SCAN": 1.64, "r2SCAN_in_the_large_cell": 1.64}, "below_conduction_band_in_HSE06_eV": 1.54}, {"transition": "(+1/0)", "above_valence_band_eV": {"HSE06": 1.9, "PBE0": 2.29, "r2SCAN": 1.11, "r2SCAN_in_the_large_cell": 1.1}, "below_conduction_band_in_HSE06_eV": 2.28}]}}, "states": [{"method": "HSE06", "charge": 6, "stable_for_fermi_levels_eV": [0.0, 0.62], "net_spin_μB": 0, "structure": "One C lies between the sites, with 2 O at 1.24 to 1.31 Å and 1 C at 1.48 Å. One C lies between the sites, with 1 C at 1.48 Å, 1 O at 1.48 Å and 2 Ga at 1.94 to 2.15 Å. A 3-fold site of O is empty, 2.30 Å from the C and 1.92 Å from the C. A 3-fold site of O is empty, 2.60 Å from the C and 1.35 Å from the C. The two empty sites are 2.95 Å apart. Those two atoms are 1.48 Å apart. Of the host's other atoms, these have drawn together: Ga–Ga from 3.61 to 2.81 Å and Ga–O from 3.40 to 2.01 Å. Of the host's other atoms, these have drawn apart: Ga–O from 1.94 to 2.72 Å, Ga–O from 1.83 to 3.04 Å and Ga–O from 2.01 to 2.88 Å.", "energy_eV": {"HSE06": 628.337}, "of_which_Kumagai_Oba_correction_eV": 4.96, "nearest_atoms": ["C 0.97 0.86 0.32", "C -0.31 0.22 -0.05", "O 0.91 1.86 1.05", "O 2.14 0.37 -0.01", "O -1.21 0.27 1.13", "Ga -0.53 1.67 -1.62", "Ga -0.01 -1.40 -1.06", "Ga -3.23 0.22 -1.55", "Ga -0.02 -3.04 2.28", "O -2.29 1.59 -2.60", "Ga -0.06 0.27 2.69", "O 1.81 -2.66 2.65", "O -0.45 0.19 -3.74", "O -0.21 -1.37 3.48", "O -3.15 -1.23 -0.38"], "next_state_found": {"method": "HSE06", "higher_by_eV": {"HSE06": 0.25}, "net_spin_μB": 0, "structure": "One C lies between the sites, with 2 O at 1.24 to 1.30 Å and 1 C at 1.48 Å. One C lies between the sites, with 1 O at 1.47 Å, 1 C at 1.48 Å and 2 Ga at 1.94 to 2.14 Å. A 3-fold site of O is empty, 2.28 Å from the C and 1.86 Å from the C. A 3-fold site of O is empty, 2.63 Å from the C and 1.40 Å from the C. The two empty sites are 2.95 Å apart. Those two atoms are 1.48 Å apart. Of the host's other atoms, these have drawn together: Ga–Ga from 3.61 to 2.86 Å and Ga–O from 3.42 to 2.17 Å. Of the host's other atoms, these have drawn apart: Ga–O from 1.94 to 2.72 Å and Ga–O from 1.83 to 3.04 Å."}}, {"method": "HSE06", "charge": 5, "stable_for_fermi_levels_eV": null, "net_spin_μB": 1, "structure": "One C lies between the sites, with 1 C at 1.34 Å, 1 O at 1.34 Å and 1 Ga at 2.09 Å. One C lies between the sites, with 1 C at 1.34 Å, 1 O at 1.34 Å and 1 Ga at 2.08 Å. A 3-fold site of O is empty, 1.36 Å from the C and 1.96 Å from the C. A 3-fold site of O is empty, 1.96 Å from the C and 1.36 Å from the C. The two empty sites are 3.10 Å apart. Those two atoms are 1.34 Å apart. Of the host's other atoms, these have drawn apart: Ga–O from 1.94 to 3.03 Å and Ga–O from 1.94 to 3.03 Å. Its largest moments, in μB, are 0.23 on C and 0.23 on C.", "energy_eV": {"HSE06": 629.22}, "of_which_Kumagai_Oba_correction_eV": 3.374}, {"method": "HSE06", "charge": 4, "stable_for_fermi_levels_eV": [0.62, 1.65], "net_spin_μB": 0, "structure": "One C lies between the sites, with 1 C at 1.34 Å, 1 O at 1.41 Å and 1 Ga at 1.96 Å. One C lies between the sites, with 1 C at 1.34 Å, 1 O at 1.41 Å and 1 Ga at 1.96 Å. A 3-fold site of O is empty, 1.29 Å from the C and 2.01 Å from the C. A 3-fold site of O is empty, 2.01 Å from the C and 1.29 Å from the C. The two empty sites are 3.10 Å apart. Those two atoms are 1.34 Å apart. Of the host's other atoms, these have drawn apart: O–Ga from 1.94 to 3.00 Å and O–Ga from 1.94 to 3.00 Å.", "energy_eV": {"HSE06": 629.584}, "of_which_Kumagai_Oba_correction_eV": 2.149, "nearest_atoms": ["C -0.18 0.63 -0.15", "C 0.18 -0.63 0.15", "O -0.87 -1.55 0.39", "O 0.87 1.55 -0.39", "Ga 1.69 -0.81 1.38", "Ga -1.69 0.81 -1.38", "Ga 1.61 -2.45 -1.97", "Ga -1.61 2.45 1.97", "Ga 1.64 0.84 -2.10", "Ga -1.64 -0.84 2.10", "O 0.29 -0.78 2.68", "O -0.29 0.78 -2.69", "O 1.77 -0.78 -3.13", "O -1.77 0.78 3.13"], "next_state_found": {"method": "HSE06", "higher_by_eV": {"HSE06": 0.2}, "net_spin_μB": 0, "structure": "One C lies between the sites, with 1 C at 1.33 Å, 1 O at 1.41 Å and 1 Ga at 1.94 Å. One C lies between the sites, with 1 C at 1.33 Å, 1 O at 1.41 Å and 1 Ga at 1.94 Å. A 3-fold site of O is empty, 1.99 Å from the C and 1.31 Å from the C. A 3-fold site of O is empty, 1.31 Å from the C and 1.99 Å from the C. The two empty sites are 3.10 Å apart. Those two atoms are 1.33 Å apart. Of the host's other atoms, these have drawn apart: O–Ga from 1.94 to 3.07 Å and O–Ga from 1.94 to 3.07 Å."}}, {"method": "HSE06", "charge": 3, "stable_for_fermi_levels_eV": null, "net_spin_μB": 1, "structure": "One C lies 0.73 Å from a 3-fold site of O, with 1 C at 1.35 Å, 2 Ga at 2.02 to 2.03 Å and 1 O at 2.35 Å. One C lies between the sites, with 1 O at 1.32 Å, 1 C at 1.35 Å and 1 Ga at 2.09 Å. A 3-fold site of O is empty, 2.40 Å from the C and 1.76 Å from the C. Those two atoms are 1.35 Å apart. Of the host's other atoms, these have drawn apart: O–Ga from 1.94 to 2.62 Å. Its largest moments, in μB, are 0.71 on C.", "energy_eV": {"HSE06": 631.77}, "of_which_Kumagai_Oba_correction_eV": 1.31}, {"method": "HSE06", "charge": 2, "stable_for_fermi_levels_eV": [1.65, 2.84], "net_spin_μB": 0, "structure": "One C lies between the sites, with 1 C at 1.24 Å, 2 Ga at 2.02 to 2.57 Å and 1 O at 2.52 Å. One C lies 0.39 Å from a 3-fold site of O, with 1 C at 1.24 Å and 3 Ga at 2.01 to 2.33 Å. A 3-fold site of O is empty, 1.58 Å from the C and 2.73 Å from the C. Those two atoms are 1.24 Å apart.", "energy_eV": {"HSE06": 632.887}, "of_which_Kumagai_Oba_correction_eV": 0.606, "nearest_atoms": ["C 0.02 -0.01 -0.26", "C 1.03 -0.72 -0.39", "Ga 1.89 -0.80 1.42", "Ga -1.51 0.69 -1.38", "Ga -1.45 2.42 2.01", "Ga -1.48 -1.00 2.05", "Ga 1.72 -2.38 -1.82", "Ga 1.76 0.87 -1.92", "O -1.59 0.71 3.10", "O -0.16 0.78 -2.64", "O 0.44 2.16 2.40", "O 1.38 2.30 -0.66"], "next_state_found": {"method": "HSE06", "higher_by_eV": {"HSE06": 0.07}, "net_spin_μB": 0, "structure": "One C lies between the sites, with 1 C at 1.24 Å, 2 Ga at 2.06 to 2.11 Å and 1 O at 2.54 Å. One C lies 0.35 Å from a 3-fold site of O, with 1 C at 1.24 Å and 3 Ga at 2.01 to 2.33 Å. A 4-fold site of O is empty, 1.56 Å from the C and 2.71 Å from the C. Those two atoms are 1.24 Å apart."}}, {"method": "HSE06", "charge": 1, "stable_for_fermi_levels_eV": [2.84, 2.92], "net_spin_μB": 1, "structure": "One C lies 0.93 Å from a 3-fold site of O, with 1 C at 1.30 Å and 2 Ga at 1.97 to 2.13 Å. One C lies 0.93 Å from a 3-fold site of O, with 1 C at 1.30 Å and 2 Ga at 1.97 to 2.13 Å. Those two atoms are 1.30 Å apart. Its largest moments, in μB, are 0.23 on C and 0.23 on C.", "energy_eV": {"HSE06": 635.726}, "of_which_Kumagai_Oba_correction_eV": 0.148, "nearest_atoms": ["C -0.58 0.20 0.20", "C 0.58 -0.20 -0.20", "Ga 1.71 -0.73 1.34", "Ga -1.71 0.73 -1.34", "Ga -1.50 -0.86 1.80", "Ga 1.51 0.86 -1.80"], "next_state_found": {"method": "HSE06", "higher_by_eV": {"HSE06": 0.47}, "net_spin_μB": 1, "structure": "One C lies 0.37 Å from a 3-fold site of O, with 1 C at 1.31 Å and 3 Ga at 2.00 to 2.25 Å. One C lies between the sites, with 1 C at 1.31 Å and 2 Ga at 1.98 to 2.06 Å. A 4-fold site of O is empty, 2.58 Å from the C and 1.33 Å from the C. Those two atoms are 1.31 Å apart. Its largest moments, in μB, are 0.39 on C and 0.17 on C."}}, {"method": "HSE06", "charge": 0, "stable_for_fermi_levels_eV": null, "net_spin_μB": 0, "structure": "One C lies 0.74 Å from a 3-fold site of O, with 1 C at 1.37 Å and 3 Ga at 2.02 to 2.09 Å. One C lies 0.74 Å from a 3-fold site of O, with 1 C at 1.37 Å and 3 Ga at 2.02 to 2.09 Å. Those two atoms are 1.37 Å apart.", "energy_eV": {"HSE06": 638.708}, "of_which_Kumagai_Oba_correction_eV": 0}, {"method": "HSE06", "charge": -1, "stable_for_fermi_levels_eV": [2.92, 3.49], "net_spin_μB": 1, "structure": "One C lies 0.68 Å from a 3-fold site of O, with 1 C at 1.46 Å and 3 Ga at 1.99 Å. One C lies 0.68 Å from a 3-fold site of O, with 1 C at 1.46 Å and 3 Ga at 1.99 Å. Those two atoms are 1.46 Å apart. Its largest moments, in μB, are 0.28 on C and 0.28 on C.", "energy_eV": {"HSE06": 641.571}, "of_which_Kumagai_Oba_correction_eV": 0.133, "nearest_atoms": ["C 0.23 0.00 -0.70", "C -0.23 0.00 0.70", "Ga -0.71 -1.49 -1.61", "Ga 0.71 1.49 1.62", "Ga -0.71 1.50 -1.61", "Ga 0.71 -1.50 1.61", "Ga -2.19 0.00 1.03", "Ga 2.19 0.00 -1.03"]}, {"method": "HSE06", "charge": -2, "stable_for_fermi_levels_eV": [3.49, 4.18], "net_spin_μB": 0, "structure": "One C lies 0.62 Å from a 3-fold site of O, with 1 C at 1.57 Å and 3 Ga at 1.92 to 1.96 Å. One C lies 0.62 Å from a 3-fold site of O, with 1 C at 1.57 Å and 3 Ga at 1.92 to 1.96 Å. Those two atoms are 1.57 Å apart.", "energy_eV": {"HSE06": 645.062}, "of_which_Kumagai_Oba_correction_eV": 0.58, "nearest_atoms": ["C 0.21 0.00 -0.76", "C -0.21 0.00 0.76", "Ga -0.64 1.50 -1.59", "Ga 0.64 -1.50 1.59", "Ga -0.65 -1.50 -1.59", "Ga 0.65 1.50 1.59", "Ga -2.15 0.00 1.05", "Ga 2.14 0.00 -1.05"]}], "search": {"charges_tried": [-6, -5, -4, -3, -2, -1, 0, 1, 2, 3, 4, 5, 6, 7, 8], "r2SCAN_relaxations_in_the_small_cell": 799, "r2SCAN_relaxations_in_the_main_cell": 73, "HSE06_relaxations": 29}, "host_crystal": {"lattice": "relaxed in r²SCAN", "primitive_cell_Å": ["0.0000 3.0389 0.0000", "-1.3883 0.0000 5.6397", "6.1273 -1.5195 0.0024"], "atoms_Å": ["Ga 0.7000 0.0000 1.6630", "Ga 4.0390 1.5195 3.9792", "Ga 3.9246 0.0000 1.0480", "Ga 0.8144 1.5195 4.5941", "O 1.1667 0.0000 3.4363", "O 3.5723 1.5195 2.2059", "O 2.0360 0.0000 0.3591", "O 2.7030 1.5195 5.2830", "O 5.0319 0.0000 4.2674", "O -0.2929 1.5195 1.3748"], "static_permittivity_in_r2SCAN_xx_yy_zz": [10.2, 10.4, 12.2], "supercells": {"small": {"atoms": 80, "nearest_image_Å": 9.5}, "main": {"atoms": 170, "nearest_image_Å": 12.6, "matrix": [[-2, -2, -1], [-4, 1, 0], [1, -1, -2]], "k_point": [0.23, -0.188, -0.083]}, "large": {"atoms": 340, "nearest_image_Å": 16.3}}}, "notes_on_the_results": {"notes_with_values_in_HSE06_unless_they_name_another_method": ["C_O–C_O(+6) has a charge correction of 5.0 eV, so its energy is less sure.", "C_O–C_O(+6) fits a point charge poorly, so its correction may be off by 0.3 eV, by a rough estimate.", "C_O–C_O(+4) fits a point charge poorly, so its correction may be off by 0.2 eV, by a rough estimate.", "C_O–C_O(0) has another spin within 0.1 eV, so its spin is undecided.", "C_O–C_O(+4) has a state in which atoms of the host have joined or left their sites, which isn't counted, whether the host or a guest holds the further holes. It would lie under the less positive charges for a Fermi level below 1.82 eV. The state that is given lies 0.34 eV above it.", "C_O–C_O(+6) has a state in which atoms of the host have joined or left their sites, which isn't counted, whether the host or a guest holds the further holes. It would lie under the less positive charges for a Fermi level below 1.23 eV. The state that is given lies 1.21 eV above it.", "C_O–C_O(+7) has a state in which atoms of the host have joined or left their sites, which isn't counted, whether the host or a guest holds the further holes. It would lie under the less positive charges for a Fermi level below 0.97 eV.", "C_O–C_O(+8) has a state in which atoms of the host have joined or left their sites, which isn't counted, whether the host or a guest holds the further holes. It would lie under the less positive charges for a Fermi level below 0.48 eV.", "C_O(+5) has a charge correction of 3.4 eV, so its energy is less sure.", "C_O(+5) fits a point charge poorly, so its correction may be off by 0.2 eV, by a rough estimate.", "C_O(+2) has more of the host's atoms off their sites than at -2, so its further carriers may be held by the rearranged host as much as by the defect.", "C_O(+6) has a state in which atoms of the host have joined or left their sites, which isn't counted, whether the host or a guest holds the further holes. It would lie under the less positive charges for a Fermi level below 1.61 eV.", "In HSE06 the host traps a hole by itself, 0.24 eV from the band's edge, so a further one that a defect holds no more than 0.05 eV deeper isn't counted."]}, "run_times": ["search of many r²SCAN relaxations, four at a time, in the small cell, 17 runs (80 atoms): 648 to 1,865 s each on 16 vCPUs (AMD EPYC, Intel Xeon).", "r²SCAN relaxation, in the main cell, 75 runs: 52 to 631 s each on 8 vCPUs (AMD EPYC, Intel Xeon).", "HSE06 band edges, in the primitive cell (10 atoms): 16 s on 32 vCPUs (AMD EPYC).", "r²SCAN band edges, in the primitive cell, 2 runs (10 atoms): 4 to 44 s each on 32 vCPUs (AMD EPYC).", "HSE06 relaxation, in the main cell, 30 runs: 7 to 18 s each on one H100.", "r²SCAN relaxation, in the large cell: 58 s on 32 vCPUs (AMD EPYC).", "r²SCAN relaxation, in the large cell, 6 runs: 6 to 11 s each on one H100.", "PBE0 relaxation, in the main cell, 7 runs: 6 to 9 s each on one H100.", "PBE0 band edges, in the primitive cell (10 atoms): 13 s on 32 vCPUs (AMD EPYC)."]}